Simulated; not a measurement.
{"formula": "ZnSc2VO6", "space_group": "P1", "property": "piezoelectric response", "method": {"name": "r²SCAN+U (U = 1 eV on V), from the Berry phases and stresses of strained cells, the Born charges and the vibrations at Γ, at 0 K, with those charges from Berry phases, and with the electronic permittivity in HSE06, in its magnetic order", "program": "dft", "known_error": "In our tests of r²SCAN on three crystals like wurtzite, d₃₃ was 2 to 20% from the measured one, and a soft crystal's coefficients, or those whose electrons' and atoms' parts largely cancel, can be much further off; none of those tests was on a magnet."}, "notes": ["Perturbation theory here doesn't take r²SCAN with spin, so the electronic permittivity, on which k² and g rest in part, is HSE06's. In our tests HSE06's electronic permittivity was 5% below the measured one in MnO, and 7 to 25% below PBEsol+U's in four oxides.", "The coefficients are the independent ones of one domain, in Voigt's notation, with x along a and y in the plane of a and b. e is for a held strain, and d for a free crystal. Both change sign in the inverted crystal.", "The remaining notes are on the crystal's structure and ground state.", "r²SCAN+U can choose the wrong magnetic order, or give one to a crystal that really has none.", "A U can give moments to a compound with one d electron that really has none, as it does the metal SrVO₃, and VO₂, whose ions really pair."], "values": {"largest_longitudinal_e_C_per_m2": 3.12, "largest_longitudinal_d_pC_per_N": 19.5, "largest_shear_d_pC_per_N": 30.4, "size_of_hydrostatic_d_pC_per_N": 18.2, "largest_longitudinal_g_mV_m_per_N": 69.5, "largest_thickness_coupling_k2_percent": 18.2, "largest_shear_thickness_coupling_k2_percent": 14.4, "largest_clamped_film_e31f_C_per_m2": 2.1, "largest_harvesting_figure_GPa": 19.2, "e_C_per_m2": {"e11": -0.28, "e12": -1.2, "e13": -0.72, "e14": 0.43, "e15": -0.77, "e16": -0.23, "e21": -0.24, "e22": 0.71, "e23": 0.26, "e24": -0.54, "e25": -0.01, "e26": -0.15, "e31": -1.75, "e32": -1.92, "e33": -2.61, "e34": 0.36, "e35": -0.25, "e36": -0.05}, "d_pC_per_N": {"d11": 4.1, "d12": -7.6, "d13": -4.0, "d14": 12.0, "d15": -17.9, "d16": -5.8, "d21": -4.6, "d22": 5.8, "d23": 1.4, "d24": -11.3, "d25": 1.9, "d26": -1.5, "d31": 0.5, "d32": -5.3, "d33": -11.6, "d34": 9.3, "d35": -10.2, "d36": -2.6}}, "structure": {"cell": {"a": 5.155, "b": 5.199, "c": 5.548, "alpha": 91.34, "beta": 117.37, "gamma": 119.05}, "sites": [["Zn", "1a", 0, 0, 0], ["Sc", "1a", 0.4538, 0.2141, 0.6668], ["Sc", "1a", 0.467, 0.7329, 0.1753], ["V", "1a", 0.0479, 0.5213, 0.5556], ["O", "1a", 0.2429, 0.7928, 0.3738], ["O", "1a", 0.2501, 0.9145, 0.8585], ["O", "1a", 0.5307, 0.6151, 0.8437], ["O", "1a", 0.6171, 0.4392, 0.3787], ["O", "1a", 0.9596, 0.3259, 0.8484], ["O", "1a", 0.9642, 0.1485, 0.358]], "relaxed_in": "r²SCAN+U (U = 1 eV on V)", "starting_structure": "a calculated one from the Alexandria database"}, "ground_state": {"method": "r²SCAN+U", "program": "dft", "energy_above_hull_meV_per_atom": 45, "magnetic_order": "ferromagnetic"}, "notes_on_the_results": {"notes": ["Elastic constants, with the atoms free and no field: C₁₁ = 307, C₁₂ = 153, C₁₃ = 92.6, C₂₂ = 268, C₂₃ = 82.4, C₃₃ = 213, C₄₄ = 66.0, C₅₅ = 60.5 and C₆₆ = 82.8 GPa, among others.", "The longitudinal e is largest in size along (x, y, z) = (0.35, −0.37, 0.86), at −3.12 C/m². Of that, −0.01 comes from the electrons with the atoms held, and −3.11 from the atoms' shifts.", "A plate's most nearly longitudinal thickness vibration has a coupling k² of up to 18.2%, with the plate's normal along (x, y, z) = (0.29, −0.38, 0.88). Along it, the static permittivity with the cell held is 25.7, and the stiffness against stretching is 192 GPa. A shear thickness vibration's k² is up to 14.4%, with the normal along (x, y, z) = (0.69, −0.68, 0.24). Its motion is along (x, y, z) = (−0.50, −0.35, 0.79), with an e of 1.25 C/m² in size and a stiffness at zero field of 45.3 GPa. The static permittivity along that normal is 23.0.", "In a film that its substrate holds in the plane, the transverse coefficient e₃₁,f, which is the charge on its faces for a stretch in the plane, is up to 2.10 C/m² in size, with the film's normal along (x, y, z) = (0.91, −0.32, 0.28). With that normal, e₃₁,f is −2.10 C/m² for a stretch along (x, y, z) = (0.39, 0.88, −0.26), against −0.47 for one across that. Of the −2.10, −0.15 comes from the electrons with the atoms held, and −1.95 from the atoms' shifts, to which the vibration at 164 cm⁻¹ (51% O and 40% Zn, by kinetic energy) gives −1.13. The harvesting figure e₃₁,f²/ε is up to 19.2 GPa, with the normal along (x, y, z) = (0.93, −0.32, 0.20), where e₃₁,f is 2.08 C/m² in size and the film's relative permittivity is 25.5.", "In size, the largest longitudinal d is 19.5 pC/N, along (x, y, z) = (0.35, −0.50, 0.79). The largest voltage coefficient g of a plate with electrodes on its faces, which is d over the free crystal's permittivity, both along its normal, is 69.5 mV m/N, along (x, y, z) = (0.23, −0.68, 0.70). The largest shear coefficient of any cut is 30.4 pC/N in size, with the field along (x, y, z) = (0.79, −0.54, 0.29), and the shear in a plane that contains the field. The hydrostatic coefficient, which is the polarisation that an equal pressure on all sides gives, is 18.2 pC/N in size.", "For comparison, the crystal was relaxed again and calculated wholly in PBEsol, with a U of 2.4 eV on V. Its volume there is 1.1% smaller. Its gap on the k-mesh is then 1.22 eV. That gives a largest longitudinal e of 2.94 C/m² and d of 18.7 pC/N. That relaxation, and any run in PBEsol with phonons or Berry phases, count in this record's times, but not in its values."]}, "run_times": {"this_property": ["r²SCAN+U finite-difference Γ-point phonons with their ground state (10 atoms, 6×6×6 k-mesh, spin-polarised): 15 min on 16 vCPUs (Intel Xeon).", "r²SCAN+U single point with Berry-phase polarisation, 74 runs (10 atoms, spin-polarised): from 15 s (7×7×7 k-mesh) to 68 s (294 k-points) on 16 vCPUs, summing to 37 min.", "HSE06 single point (10 atoms, 80 k-points, spin-polarised): 2.0 min on 16 vCPUs (AMD EPYC).", "HSE06 DFPT permittivity and Born charges with their ground state (10 atoms, 80 k-points, further k-points of its own for the field's response, spin-polarised): 4.8 min on 16 vCPUs (AMD EPYC).", "PBEsol+U single point, 4 runs (10 atoms, spin-polarised): from 7 s (48 k-points, light settings) to 26 s (100 k-points) on 4 vCPUs, summing to 54 s.", "PBEsol+U search for the lowest filling of the orbitals, 2 runs (10 atoms, 3×3×3 k-mesh, spin-polarised, light settings): 6 to 49 s each on 4 vCPUs.", "PBEsol+U relaxation, 2 runs (10 atoms, spin-polarised): 22 s (100 k-points, 9 steps) and 39 s (392 k-points, 2 steps) on 16 vCPUs (Intel Xeon).", "PBEsol+U single point with band energies, 3 runs (10 atoms, 392 k-points, spin-polarised): from 13 s (bands at 15 k-points) to 30 s (bands at 30 k-points) on 16 vCPUs, summing to 64 s.", "PBEsol+U DFPT Γ-point phonons, permittivity and Born charges with their ground state (10 atoms, 6×6×6 k-mesh, further k-points of its own for the field's response, spin-polarised): 3.7 min on 16 vCPUs (Intel Xeon).", "PBEsol+U single point with Berry-phase polarisation, 13 runs (10 atoms, 294 k-points, spin-polarised): 13 to 41 s each on 16 vCPUs, summing to 4.7 min.", "Together these used 19 vCPU-hours."]}}